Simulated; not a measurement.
{"formula": "Cs2KGaAs2", "space_group": "Ibam", "property": "electric field gradients and quadrupole couplings", "method": {"name": "r²SCAN+rVV10", "program": "dft", "known_error": "In our tests on 74 crystals, 83 quadrupole couplings of various elements lay typically 10% from the measured ones, and within 25% four times in five, though small ones can be far off."}, "notes": ["The gradients are for atoms at rest. Vzz is the tensor's principal value of largest size. A coupling is the size of eQVzz/h, for the isotope's tabulated quadrupole moment Q (Stone, IAEA, INDC(NDS)-0833, 2021).", "The remaining notes are on the crystal's structure and ground state.", "The gap in r²SCAN+rVV10 is typically 20 to 30% too narrow, by our tests."], "caution": "Some of these results are doubtful; see the notes after them.", "structure": {"cell": {"a": 7.59, "b": 15.682, "c": 6.826}, "sites": [["Cs", "8j", 0.2436, 0.3261, 0], ["K", "4a", 0, 0, 0.25], ["Ga", "4b", 0.5, 0, 0.25], ["As", "8j", 0.1796, 0.585, 0]], "relaxed_in": "r²SCAN+rVV10", "starting_structure": "a calculated one from the Alexandria database"}, "values": {"sites": {"Cs": {"Vzz_1e21_V_per_m2": -9.78, "asymmetry": 0.63, "isotope": "133Cs", "quadrupole_coupling_size_MHz": 0.811, "highest_NQR_line_MHz": 0.166}, "K": {"Vzz_1e21_V_per_m2": -3.64, "asymmetry": 0.62, "isotope": "39K", "quadrupole_coupling_size_MHz": 5.31, "highest_NQR_line_MHz": 2.82}, "Ga": {"Vzz_1e21_V_per_m2": -0.73, "asymmetry": 0.98, "isotope": "69Ga", "quadrupole_coupling_size_MHz": 3.01, "highest_NQR_line_MHz": 1.73}, "As": {"Vzz_1e21_V_per_m2": -15.9, "asymmetry": 0.27, "Vzz_axis": "at 89° to its shortest bond (to Ga)", "isotope": "75As", "quadrupole_coupling_size_MHz": 120, "highest_NQR_line_MHz": 60.6}}}, "ground_state": {"method": "r²SCAN+rVV10", "program": "dft", "energy_above_hull_meV_per_atom": 0, "magnetic_order": "none"}, "notes_on_the_results": {"notes": ["By Löwdin's projections, As's p orbital along the axis of Vzz holds 1.52 electrons, and the two across it 1.22 each on average. These counts move charge from anions to cations, so they compare only between sites with like neighbours, and to about 0.03 electron. In our tests such counts followed large changes of a gradient, but not always those of about 10%.", "Where the asymmetry is near 1, Vzz's sign and axis say little."]}, "run_times": {"this_property": ["r²SCAN+rVV10 single point with electric field gradients (12 atoms, 96 k-points): 63 s on 4 vCPUs (Intel Xeon).", "r²SCAN+rVV10 single point (12 atoms, 96 k-points): 57 s on 4 vCPUs (Intel Xeon).", "Together these used 8.0 vCPU-minutes."]}}